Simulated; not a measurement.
{"formula": "Cu2TiTe3", "space_group": "C2/m", "property": "point defect", "of": {"defect": "Te vacancy", "site": ["Te", "4i", 0.4158, 0, 0.6369]}, "method": {"name": "r²SCAN supercell at one k-point, searched from several starting structures in PBEsol, corrected for its size, and set against HSE06's band edges", "program": "VASP 6.6.1, with our DFT code for the band edges and the permittivity, and pydefect 0.10.1 for the correction", "known_error": "Seven anion vacancies' levels were 0.6 eV from measured ones on average; formation energies were 0.5 eV off for Schottky and Frenkel pairs, nearly all in halides, and a like calculation of neutral oxygen vacancies was 0.8 eV off; those tests had no host whose gap r²SCAN closes."}, "notes": ["Only the nearest neighbours are listed, so longer bonds may be left out.", "The remaining notes are on the crystal's structure and ground state.", "r²SCAN puts Cu's and Ag's filled d levels too high, so such a compound's gap is typically 0.6 to 1.1 eV too narrow, and can close."], "caution": "Some of these results are doubtful; see the notes after them.", "values": {"host_band_gap_eV": 0.4, "stable_charges": [1, 0], "further_charges_may_be_stable": true, "transition_levels": [{"charges": "+1/0", "above_valence_band_eV": null, "below_conduction_band_eV": null}], "formation_energy_with_fermi_level_at_valence_band_top_eV": {"+2": 1.89, "+1": 1.87, "0": null}, "formation_energy_with_fermi_level_in_mid_gap_eV": 2.07, "growth_for_these_energies": {"favours_the_defect": "most", "chemical_potentials_from_elements_at_0_K_eV": {"Te": -0.46}, "in_equilibrium_with": ["elemental Cu", "solid TiTe₂ from the Materials Project"]}, "opposite_growth": {"chemical_potentials_from_elements_at_0_K_eV": {"Te": 0.0}, "in_equilibrium_with": ["elemental Te"], "adds_to_formation_energy_eV": 0.46}, "unpaired_electrons": {"+1": 1}}, "structure": {"cell": {"a": 19.987, "b": 4.003, "c": 7.179, "beta": 97.69}, "sites": [["Cu", "4i", 0.0456, 0, 0.1521], ["Cu", "4i", 0.2852, 0, 0.575], ["Ti", "4i", 0.3537, 0, 0.9393], ["Te", "4i", 0.0859, 0, 0.8317], ["Te", "4i", 0.2481, 0, 0.2117], ["Te", "4i", 0.4158, 0, 0.6369]], "relaxed_in": "r²SCAN", "starting_structure": "a measured one from the Crystallography Open Database"}, "ground_state": {"method": "r²SCAN", "program": "our DFT code", "energy_above_hull_meV_per_atom": 0, "magnetic_order": "none"}, "notes_on_the_results": {"notes": ["Charges from +2 to −2 were calculated, in a supercell of 48 atoms whose images lie 10.8 Å apart. There, at one mean-value k-point, away from Γ, VASP relaxed 13 defect structures with PBEsol, and then, with r²SCAN, the best at each charge that the defect held. A relaxation stops, often at its first step in the second functional, once it is predicted to gain under 4 meV more in the first or 8 meV in the second, and that gain is counted. One that runs out of steps may have up to 50 meV left. The size correction (after Kumagai and Oba) uses a static permittivity of 14 to 35 by axis, from our DFT code's perturbation theory with r²SCAN. That functional gives this crystal next to no gap, so the permittivity is a rough one, from a coarse k-mesh that avoids the points of high symmetry. Of three sites it is on the one that is lowest at a charge of +2, by 0.33 and 0.67 eV in PBEsol. Its other charges were started only there, and on another site its levels may differ.", "Aligned by the mean electrostatic potential, HSE06's valence-band top lies 0.25 eV below r²SCAN's, and its conduction-band bottom 0.11 eV above r²SCAN's, whose gap is 0.04 eV with the supercell's settings. Since its bands meet or nearly do, r²SCAN's edges needn't be the same states as HSE06's, so whatever rests on them is rough. Spin–orbit coupling is left out, and may narrow that gap by up to a few tenths of an eV. Unless it is said below, a deep level stays put while those edges move, so its depth changes by that edge's shift.", "The level (+1/0) isn't given: a further electron may well be held like the one before it, but this method can't show how deeply. It isn't known whether the defect can turn negative.", "At a charge of +1, with one unpaired electron and 78% of the atoms' spin on one Ti, its 3 nearest Cu (at first 2.57 Å away) move about 0.5 Å outwards, and its nearest Ti (at first 2.64 Å away) moves about 0.35 Å outwards.", "At a charge of 0 it or the atoms near it can rearrange, but the best such structure that was found misses being stable by 0.27 eV where it comes nearest: one Cu atom nearby moves 1.4 Å towards the site, and then has 2 Cu at 2.51 to 2.70 Å, 2 Ti at 2.54 to 3.10 Å and 2 Te at 2.69 Å, while one other Cu atom moves 1.3 Å towards the site.", "These further numbers aren't settled. By r²SCAN's own states, at +2, +1, 0 and −1, (+1/0) lies 0.24 eV inside the conduction band.", "These numbers aren't settled, and are only for information. With the Fermi level at the valence-band top, the formation energy came out at 2.24 eV or less at a charge of 0. A bound isn't a run's energy, but that of the next charge with a weakly bound carrier added.", "With the Fermi level at the valence-band top, the formation energy is 2.97 eV at a charge of −1. By these runs that charge is never stable, and in a larger cell the defect may not keep it.", "The remaining notes are on the crystal's structure and ground state.", "Spin–orbit coupling takes the ground state's density of states at the Fermi level from 0.03 to 0.06 per eV per atom."]}, "run_times": {"this_property": ["Our DFT code, r²SCAN single point (12 atoms, 36 k-points): 7 s on 4 vCPUs (Intel Xeon 6975P-C).", "Our DFT code, HSE06 single point with band energies, 4 runs (12 atoms, 64 k-points): from 3.5 min (bands at 11 k-points) to 7.4 min (bands at 9 k-points) on 16 vCPUs, summing to 22 min.", "Our DFT code, HSE06 single point (12 atoms, 64 k-points): 2.6 min on 16 vCPUs (AMD EPYC).", "Our DFT code, r²SCAN single point with band energies (12 atoms, 80 k-points, bands at 4 k-points): 19 s on 4 vCPUs (AMD EPYC).", "Our DFT code, r²SCAN DFPT permittivity and Born charges with their ground state (12 atoms, 36 k-points): 3.2 min on 16 vCPUs (AMD EPYC).", "Our DFT code, r²SCAN DFPT Γ-point phonons with their ground state (12 atoms, 36 k-points): 15 min on 16 vCPUs (AMD EPYC).", "pydefect, finite-size charge corrections, 14 runs: 2 s each on 4 vCPUs, summing to 28 s.", "Its runs, timed or not, include those on the perfect crystal, and any on an element, but not those behind its hull of competing phases."]}}